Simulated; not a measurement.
{"formula": "KSb5S8", "space_group": "Pc", "property": "relaxed structure and ground state", "method": {"name": "BEEF-vdW", "program": "VASP 6.6.1", "in_general": "The crystal is relaxed with density functional theory in VASP, a plane-wave PAW code, using BEEF-vdW, a nonlocal van der Waals functional that was trained on molecules, solids and surfaces, with spin. DFT starts from a learned potential's guess (PET-MAD or PET-OMat) where that lies near the starting structure, and from the starting structure too where the guess goes far. A few collinear magnetic orders are tried wherever a moment survives, and the relaxation keeps the starting symmetry unless such an order lowers it. All this is at 0 K, for perfectly ordered crystals, without zero-point energy, spin–orbit coupling or a Hubbard U. VASP gives the energies, forces and stresses, and our own optimiser moves the atoms and the cell, with the stress corrected for the finite cutoff."}, "structure": {"cell": {"a": 8.681, "b": 20.097, "c": 12.71, "beta": 132.71}, "sites": [["K", "2a", 0, 0.0524, 0], ["K", "2a", 0.0636, 0.444, 0.2687], ["Sb", "2a", 0.0717, 0.1238, 0.735], ["Sb", "2a", 0.2887, 0.2598, 0.2592], ["Sb", "2a", 0.3005, 0.2376, 0.571], ["Sb", "2a", 0.4336, 0.3712, 0.0561], ["Sb", "2a", 0.5026, 0.0439, 0.4683], ["Sb", "2a", 0.4936, 0.4671, 0.7181], ["Sb", "2a", 0.6953, 0.1477, 0.3145], ["Sb", "2a", 0.715, 0.2186, 0.0142], ["Sb", "2a", 0.8787, 0.2878, 0.8221], ["Sb", "2a", 0.9445, 0.3518, 0.5396], ["S", "2a", 0.0637, 0.1641, 0.2186], ["S", "2a", 0.056, 0.397, 0.8508], ["S", "2a", 0.0764, 0.1079, 0.5446], ["S", "2a", 0.102, 0.4625, 0.5585], ["S", "2a", 0.2614, 0.2818, 0.7348], ["S", "2a", 0.3137, 0.2292, 0.0868], ["S", "2a", 0.4236, 0.0789, 0.9541], ["S", "2a", 0.4674, 0.4068, 0.2582], ["S", "2a", 0.5221, 0.3379, 0.6093], ["S", "2a", 0.5228, 0.0373, 0.2834], ["S", "2a", 0.5307, 0.4922, 0.0512], ["S", "2a", 0.6462, 0.1984, 0.4676], ["S", "2a", 0.6601, 0.1704, 0.8152], ["S", "2a", 0.8732, 0.3246, 0.0109], ["S", "2a", 0.8782, 0.0172, 0.6874], ["S", "2a", 0.9405, 0.2999, 0.3612]], "relaxed_in": "BEEF-vdW", "starting_structure": "a calculated one from the Materials Project", "before_relaxation": {"space_group": "Pc", "cell": {"a": 8.375, "b": 19.658, "c": 12.339, "beta": 131.91}, "sites": [["K", "2a", 0, 0.0506, 0], ["K", "2a", 0.0701, 0.4425, 0.2672], ["Sb", "2a", 0.0694, 0.1277, 0.739], ["Sb", "2a", 0.2727, 0.2591, 0.261], ["Sb", "2a", 0.2852, 0.2284, 0.5671], ["Sb", "2a", 0.4382, 0.3729, 0.059], ["Sb", "2a", 0.4984, 0.0451, 0.4709], ["Sb", "2a", 0.4991, 0.4591, 0.72], ["Sb", "2a", 0.6744, 0.1516, 0.2994], ["Sb", "2a", 0.695, 0.2163, 0.0095], ["Sb", "2a", 0.8708, 0.2893, 0.8156], ["Sb", "2a", 0.9265, 0.3507, 0.5367], ["S", "2a", 0.0456, 0.1606, 0.2173], ["S", "2a", 0.0553, 0.4003, 0.8542], ["S", "2a", 0.0817, 0.1117, 0.5479], ["S", "2a", 0.1004, 0.459, 0.5546], ["S", "2a", 0.2536, 0.2793, 0.734], ["S", "2a", 0.3062, 0.2233, 0.0896], ["S", "2a", 0.4256, 0.0807, 0.9591], ["S", "2a", 0.4696, 0.4059, 0.2628], ["S", "2a", 0.5157, 0.341, 0.6089], ["S", "2a", 0.5184, 0.037, 0.2827], ["S", "2a", 0.5389, 0.4934, 0.0532], ["S", "2a", 0.6364, 0.1969, 0.4676], ["S", "2a", 0.6543, 0.1684, 0.8114], ["S", "2a", 0.8676, 0.3228, 0.0107], ["S", "2a", 0.8795, 0.0176, 0.6876], ["S", "2a", 0.9205, 0.2935, 0.3573]]}}, "values": {"volume_Å3_per_atom": 29.09, "density_g_per_cm3": 3.69, "formation_energy_eV_per_atom": -0.441, "band_gap_eV": 1.67, "least_direct_gap_eV": 1.72, "magnetic_order": "none"}, "notes_on_the_results": {"notes": ["Relaxed KSb₅S₈: space group Pc, 56 atoms in the primitive cell, 29.09 Å³ per atom, 3.69 g/cm³", "Neighbours: K1 has 7 S at 3.23 to 3.54 Å [2 more S at 4.13 to 4.14 Å]. K2 has 9 S at 3.35 to 3.97 Å. Sb1, Sb4, Sb6 and Sb7 have 4 S (3 at 2.47 to 2.65 and 1 at 3.00 to 3.23 Å) [SbS₄, with angles of 78 to 174°; more S from 3.54 Å]. Sb2 has 4 S (3 at 2.42 to 2.65 and 1 at 3.04 Å) [SbS₄, with angles of 85 to 177°; 1 more S at 3.34 Å]. Sb3 has 5 S at 2.49 to 3.13 Å [1 more S at 3.74 Å]. Sb5 has 3 S (1 at 2.48, 1 at 2.52 and 1 at 2.53 Å) [SbS₃ trigonal pyramid]. Sb8 and Sb10 have 4 S (3 at 2.44 to 2.55 and 1 at 3.28 to 3.33 Å) [SbS₃ trigonal pyramid; 1 more S at 3.49 to 3.50 Å]. Sb9 has 5 S (3 at 2.54 to 2.56 and 2 at 2.99 to 3.12 Å). S1, S2 and S16 have 2 Sb at 2.47 to 2.67 Å (90 to 102° apart) and 1 K at 3.31 to 3.55 Å. S3 has 3 Sb (1 at 2.47, 1 at 2.65 and 1 at 3.13 Å, the nearest two 102° apart) and 1 K at 3.26 Å. S4, S10, S11 and S15 have 2 Sb at 2.48 to 2.59 Å (93 to 117° apart) and 2 K at 3.35 to 3.55 Å. S5 and S12 have 3 Sb (2 at 2.48 to 2.65 and 1 at 3.23 to 3.28 Å, the nearest two 93 to 97° apart). S6 has 4 Sb (1 at 2.42 and 3 at 3.00 to 3.15 Å). S7 has 2 Sb at 2.52 and 2.53 Å (120° apart). S8 has 4 Sb (2 at 2.48 to 2.62 and 2 at 3.33 to 3.34 Å, the nearest two 92° apart) and 1 K at 3.67 Å. S9 has 3 Sb (1 at 2.56, 1 at 2.59 and 1 at 3.03 Å, the nearest two 96° apart) and 1 K at 3.97 Å. S13 has 3 Sb (1 at 2.44, 1 at 2.84 and 1 at 2.99 Å) and 1 K at 3.23 Å. S14 has 3 Sb (1 at 2.54, 1 at 2.55 and 1 at 3.04 Å, the nearest two 97° apart) and 1 K at 3.45 Å. The shortest Sb–Sb distance is 3.65 Å.", "DFT ends in this structure both from the starting structure and from a learned potential's guess.", "Formation energy: −0.441 eV per atom, from bcc K (space group Im-3m), rhombohedral Sb (space group R-3m) and orthorhombic S₈ (space group Fddd).", "Magnetism: no moments survive from a start with parallel spins.", "Band gap (BEEF-vdW): 1.67 eV, indirect, from a point near k = (0.2, 0, 0.29) to the zone-boundary point k = (0, 0.5, 0). The least direct gap is 1.72 eV, at the zone-boundary point k = (0, 0.5, 0). Here k is in the reciprocal axes of the conventional cell."]}, "run_times": {"this_calculation": ["The learned potential PET-MAD, first guess at the structure, which DFT may not use (56 atoms): 15 s on 4 vCPUs (Intel Xeon).", "VASP, BEEF-vdW single point, 3 runs (56 atoms): from 11 min (4 k-points, spin-polarised, light settings) to 29 min (16 k-points) on 32 vCPUs, summing to 52 min.", "The learned potential PET-OMat, finite-difference Hessian to precondition DFT's relaxation, 2 runs (56 atoms): 34 to 35 s each on 4 vCPUs (AMD EPYC).", "VASP, BEEF-vdW relaxation, 2 runs (56 atoms, 4 k-points): 46 min (7 steps) and 56 min (9 steps) on 32 vCPUs.", "VASP, BEEF-vdW single point with band energies (56 atoms, 8 k-points, bands at 67 k-points): 2.9 h on 32 vCPUs (AMD EPYC).", "Together these used 174 vCPU-hours."]}}